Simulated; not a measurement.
{"material": "amorphous SiO₂/largely crystalline HfO₂ with an oxide layer of 50% Ba and 50% V", "family": "dipole layers between amorphous silica and largely crystalline hafnia", "design": {"dopant": "Ba", "codopant": "V", "share": 50}, "added_cations_1e14_per_cm2": {"Ba": 3.63, "V": 3.63}, "method": "Learned potentials made this structure. NEP89 quenched the two films, and PET-MAD relaxed them, and then, with every mass set to 25 u, melted the middle of the stack at 5000 K, held it at 3200 K for 4.5 ps, cooled it to 1400 K in 9 ps and then to 100 K, and relaxed it. r²SCAN at 500 eV (PAW, Γ point, dipole correction) then relaxed it for up to 12 steps, towards 0.12 eV/Å. Atoms tagged 0 stayed where the potentials put them, and those tagged 2 moved as one body. The undoped stacks' and crystalline oxides' values were calculated beforehand in the DFT code, with the same PAW files. A threshold shift is the vacuum step of a blank, which is the same stack with a layer of HfO₂, less this stack's.", "check_against_measurements": "This method missed its check: for six elements, differences between mean shifts were 0.32 V off, where 0.25 was allowed and predicting no change gives 0.44. That supports a large change's direction, and not its size. The other quantities are unchecked. No measured shift was compared for Ba. No measured shift was compared for V.", "limits": "There is no silicon channel, gate metal or fixed charge, and the layer was put at the interface by hand. The potentials have no explicit long-range electrostatics. PET-MAD's energies favour large dipoles more than r²SCAN's do, so it probably exaggerates differences between layers. The slab's free faces can set its gap. The melt's height is fixed by an assumed volume for each oxide, which the added thickness mostly repeats.", "note": "This is one small glass. Its step scatters from glass to glass by 0.6 to 1.2 V, depending on the layer, so only the mean of many is a prediction. A state's shares are as the DFT code divides it among the atoms, and another division would give other shares.", "zero_of_the_shifts": "The blank only adds HfO₂ to HfO₂, which should shift nothing, yet its vacuum step lies 0.26 ± 0.05 V from that of the stack with no layer, for an unknown cause. So the zero of these shifts is unsure by about that much, and those from the blank were mostly more negative than the measured ones.", "threshold_shift_of_all_cells_V": {"mean": -0.621, "standard_error": 0.083, "cells": 127, "mean_from_the_stack_with_no_layer": -0.362}, "r2SCAN": {"vacuum_step_hafnia_less_silica_eV": -0.817, "slab_gap_eV": 2.126, "highest_filled_state_shares": {"O": 0.91, "Si": 0.0, "Hf": 0.05, "V": 0.01, "Ba": 0.02}, "lowest_empty_state_shares": {"O": 0.25, "Si": 0.0, "Hf": 0.02, "V": 0.71, "Ba": 0.01}, "threshold_shift_V": -0.478, "largest_force_left_eV_per_angstrom": 0.078, "dopants": {"Ba": {"effective_coordination_number": 5.07, "oxygen_bond_angstrom": 2.672, "share_of_its_oxygens_on_Si": 0.24, "share_of_its_oxygens_on_Hf": 0.53}, "V": {"effective_coordination_number": 3.78, "oxygen_bond_angstrom": 1.724, "share_of_its_oxygens_on_Si": 0.25, "share_of_its_oxygens_on_Hf": 0.38}}, "Si_O_Si_bridges": 45, "oxygens_on_one_Si": 6, "O_O_bonds": 0}, "structure_from_the_learned_potentials": {"cell_angstrom": [10.5, 10.5, 30.0], "elements": "O O Si O O O O Si O O O Si O O O Si O Si Si O O O O O O O Si O Si Si O O O Si O O Si O Si O Si O O O O Si O O Si O Si O O O O Si O O Si O O Si Si O O Si Si O Si Si O O O O Hf O O O O O O O O O Hf Hf O Hf Hf O O Hf O Hf O O O Hf O Hf Hf O O O O O O Hf Hf O O O Hf Hf O O Hf O Hf O O Hf O O O Hf O O O O Hf Hf O Hf O O O Hf O O O O Hf Hf O V V O O O Ba O Ba O V V O O O O O Ba O O Ba O", "tags": "1000100110000110010010110010011010101111100110011111001110000100111100112212111222122212111221121121212122212211121212112222122111122211211121211111111111111111111111", "positions_angstrom": [[6.434, 9.034, 10.078], [10.329, 9.98, 5.639], [3.38, 1.358, 6.342], [6.757, 5.049, 8.536], [0.566, 9.126, 10.159], [6.169, 8.656, 5.839], [4.841, 9.188, 8.021], [3.804, 8.925, 11.956], [3.836, 5.101, 12.918], [3.032, 5.545, 5.414], [8.821, 7.913, 5.715], [7.364, 7.682, 6.382], [7.902, 3.769, 6.567], [8.728, 7.804, 10.508], [3.241, 1.851, 10.67], [0.332, 0.782, 6.457], [10.494, 8.426, 7.747], [4.206, 2.028, 9.354], [10.331, 9.633, 8.836], [9.469, 2.91, 8.563], [9.24, 4.845, 10.305], [4.723, 3.605, 9.163], [5.73, 5.29, 11.129], [5.336, 0.857, 9.577], [10.488, 4.592, 6.859], [1.016, 7.548, 5.448], [8.79, 3.291, 10.046], [3.54, 8.05, 6.076], [9.413, 3.357, 7.002], [5.134, 6.06, 12.514], [0.673, 4.17, 11.979], [0.295, 0.471, 8.061], [9.317, 2.495, 11.39], [10.304, 8.426, 6.117], [1.638, 0.579, 12.47], [1.853, 0.997, 6.022], [1.182, 9.624, 13.137], [6.12, 6.192, 13.786], [3.122, 1.221, 12.18], [8.918, 4.385, 13.408], [9.915, 3.355, 12.702], [9.912, 2.078, 6.135], [6.963, 6.157, 6.078], [7.167, 3.209, 10.193], [1.137, 4.81, 9.418], [3.625, 4.202, 6.18], [1.872, 6.428, 7.579], [2.351, 8.595, 12.59], [7.808, 8.585, 9.385], [4.667, 7.567, 12.103], [6.047, 4.348, 9.823], [10.357, 2.307, 13.911], [3.558, 1.579, 7.949], [3.666, 2.724, 5.49], [4.168, 10.474, 12.513], [5.094, 9.744, 9.499], [3.818, 9.24, 10.357], [4.324, 0.111, 5.875], [2.386, 6.914, 6.096], [5.187, 4.408, 6.547], [7.48, 7.823, 7.982], [10.217, 8.11, 11.108], [4.714, 9.126, 6.42], [2.556, 3.998, 7.403], [10.273, 8.896, 12.537], [0.28, 5.145, 10.737], [3.349, 3.918, 13.925], [3.492, 2.447, 13.196], [6.7, 4.818, 6.924], [1.29, 4.928, 7.815], [0.422, 6.668, 11.278], [8.739, 9.885, 9.087], [6.438, 5.627, 24.522], [1.188, 8.381, 22.761], [2.992, 3.21, 19.117], [1.18, 5.653, 22.57], [1.845, 4.114, 14.516], [6.602, 1.689, 20.153], [8.246, 4.16, 18.879], [4.692, 8.382, 22.75], [4.69, 0.407, 22.565], [6.438, 0.376, 24.517], [9.662, 8.214, 17.197], [2.936, 5.628, 24.516], [9.941, 9.5, 23.059], [8.186, 1.664, 24.154], [2.956, 4.387, 20.848], [8.187, 6.912, 24.152], [1.257, 0.608, 20.405], [3.042, 1.74, 20.597], [1.34, 2.023, 18.798], [4.688, 1.665, 24.148], [4.687, 3.131, 22.759], [4.78, 0.684, 20.315], [7.557, 7.079, 19.342], [9.938, 8.065, 24.586], [2.846, 4.537, 17.043], [8.33, 0.572, 20.384], [6.436, 8.068, 24.573], [4.589, 5.732, 20.487], [4.688, 6.917, 24.143], [6.399, 9.726, 20.826], [6.436, 2.818, 24.583], [8.674, 1.669, 18.54], [1.184, 3.128, 22.758], [9.935, 5.623, 24.522], [8.194, 8.377, 22.761], [9.961, 8.417, 19.065], [9.933, 4.247, 23.052], [9.934, 2.816, 24.579], [4.887, 7.462, 19.59], [9.997, 4.379, 20.849], [8.206, 5.54, 20.367], [2.934, 4.249, 23.052], [9.974, 9.739, 20.882], [2.941, 8.067, 24.573], [2.965, 8.376, 19.406], [9.941, 0.375, 24.531], [10.058, 3.104, 19.014], [2.816, 6.918, 20.792], [2.935, 2.817, 24.579], [2.941, 9.5, 23.048], [8.193, 0.402, 22.574], [4.689, 5.652, 22.566], [9.84, 6.9, 20.51], [1.186, 1.664, 24.151], [2.942, 0.376, 24.515], [6.379, 4.804, 20.933], [2.942, 9.729, 20.939], [6.246, 8.442, 16.913], [6.798, 2.596, 18.216], [6.438, 4.249, 23.053], [8.184, 3.124, 22.759], [1.185, 6.914, 24.15], [10.036, 1.771, 20.607], [6.914, 1.657, 16.532], [8.185, 5.652, 22.57], [1.06, 5.83, 20.513], [5.018, 6.313, 16.168], [4.493, 9.842, 18.805], [1.183, 0.406, 22.57], [1.253, 9.656, 18.94], [6.444, 9.5, 23.048], [6.405, 8.623, 18.923], [1.192, 4.65, 18.843], [0.828, 2.866, 15.351], [6.101, 7.785, 15.24], [0.845, 6.164, 16.293], [4.672, 2.165, 18.625], [4.415, 3.868, 15.163], [8.838, 10.37, 16.274], [10.328, 3.243, 16.661], [3.162, 9.914, 16.187], [0.988, 9.575, 14.703], [4.699, 4.84, 16.771], [1.9, 6.053, 17.481], [1.194, 7.13, 18.91], [8.217, 9.676, 18.911], [1.79, 1.654, 15.821], [6.259, 4.182, 16.951], [7.6, 8.308, 14.695], [6.843, 3.247, 14.472], [4.478, 4.828, 18.711], [2.996, 7.414, 17.403], [9.729, 6.889, 14.5], [4.935, 8.74, 14.623]]}, "structure_after_r2SCAN": {"cell_angstrom": [10.5, 10.5, 30.0], "elements": "O O Si O O O O Si O O O Si O O O Si O Si Si O O O O O O O Si O Si Si O O O Si O O Si O Si O Si O O O O Si O O Si O Si O O O O Si O O Si O O Si Si O O Si Si O Si Si O O O O Hf O O O O O O O O O Hf Hf O Hf Hf O O Hf O Hf O O O Hf O Hf Hf O O O O O O Hf Hf O O O Hf Hf O O Hf O Hf O O Hf O O O Hf O O O O Hf Hf O Hf O O O Hf O O O O Hf Hf O V V O O O Ba O Ba O V V O O O O O Ba O O Ba O", "tags": "1000100110000110010010110010011010101111100110011111001110000100111100112212111222122212111221121121212122212211121212112222122111122211211121211111111111111111111111", "positions_angstrom": [[6.435, 9.046, 10.078], [10.329, 9.98, 5.639], [3.38, 1.358, 6.342], [6.757, 5.049, 8.536], [0.552, 9.091, 10.153], [6.169, 8.656, 5.839], [4.841, 9.188, 8.021], [3.83, 8.841, 11.886], [3.887, 5.076, 12.733], [3.032, 5.545, 5.414], [8.821, 7.913, 5.715], [7.364, 7.682, 6.382], [7.902, 3.769, 6.567], [8.718, 7.805, 10.504], [3.193, 1.752, 10.561], [0.332, 0.782, 6.457], [10.494, 8.426, 7.747], [4.218, 2.02, 9.332], [10.331, 9.633, 8.836], [9.469, 2.91, 8.563], [9.199, 4.785, 10.34], [4.723, 3.605, 9.163], [5.827, 5.264, 11.045], [5.36, 0.86, 9.562], [10.488, 4.592, 6.859], [1.016, 7.548, 5.448], [8.786, 3.23, 10.028], [3.54, 8.05, 6.076], [9.413, 3.357, 7.002], [5.191, 6.016, 12.372], [0.661, 4.106, 11.933], [0.295, 0.471, 8.061], [9.365, 2.352, 11.286], [10.304, 8.426, 6.117], [1.714, 0.459, 12.367], [1.853, 0.997, 6.022], [1.248, 9.542, 13.106], [6.222, 6.156, 13.589], [3.176, 1.108, 12.062], [8.916, 4.039, 13.397], [9.987, 3.155, 12.613], [9.912, 2.078, 6.135], [6.963, 6.157, 6.078], [7.166, 3.13, 10.15], [1.103, 4.812, 9.406], [3.625, 4.202, 6.18], [1.872, 6.428, 7.579], [2.404, 8.494, 12.565], [7.806, 8.589, 9.384], [4.706, 7.501, 11.936], [6.076, 4.299, 9.786], [10.582, 2.077, 13.7], [3.558, 1.579, 7.949], [3.666, 2.724, 5.49], [4.229, 10.377, 12.435], [5.096, 9.746, 9.491], [3.794, 9.224, 10.298], [4.324, 0.111, 5.875], [2.386, 6.914, 6.096], [5.187, 4.408, 6.547], [7.48, 7.823, 7.982], [10.204, 8.088, 11.12], [4.714, 9.126, 6.42], [2.556, 3.998, 7.403], [10.316, 8.853, 12.549], [0.243, 5.109, 10.729], [3.56, 3.813, 13.695], [3.686, 2.358, 12.96], [6.7, 4.818, 6.924], [1.29, 4.928, 7.815], [0.369, 6.622, 11.291], [8.737, 9.886, 9.074], [6.822, 5.13, 24.105], [1.572, 7.884, 22.344], [3.359, 2.729, 18.74], [1.563, 5.156, 22.153], [2.052, 3.932, 14.287], [6.962, 1.217, 19.764], [8.611, 3.7, 18.472], [5.076, 7.886, 22.333], [5.074, -0.089, 22.148], [6.822, -0.12, 24.1], [9.943, 7.655, 16.822], [3.319, 5.132, 24.099], [10.324, 9.004, 22.642], [8.57, 1.167, 23.737], [3.35, 3.911, 20.446], [8.57, 6.416, 23.735], [1.619, 0.124, 19.997], [3.401, 1.276, 20.206], [1.71, 1.55, 18.397], [5.072, 1.169, 23.731], [5.07, 2.635, 22.342], [5.142, 0.214, 19.928], [7.892, 6.589, 18.955], [10.321, 7.569, 24.169], [3.284, 4.253, 16.633], [8.701, 0.108, 19.985], [6.819, 7.571, 24.156], [4.979, 5.257, 20.092], [5.071, 6.421, 23.726], [6.77, 9.251, 20.424], [6.819, 2.321, 24.166], [9.016, 1.22, 18.139], [1.567, 2.632, 22.342], [10.319, 5.127, 24.105], [8.578, 7.881, 22.344], [10.328, 7.932, 18.672], [10.317, 3.751, 22.635], [10.318, 2.319, 24.162], [5.254, 6.973, 19.162], [10.384, 3.896, 20.425], [8.572, 5.06, 19.959], [3.318, 3.752, 22.635], [10.369, 9.254, 20.47], [3.325, 7.57, 24.156], [3.358, 7.897, 19.019], [10.325, -0.122, 24.114], [10.417, 2.642, 18.619], [3.203, 6.432, 20.389], [3.319, 2.32, 24.162], [3.324, 9.003, 22.631], [8.577, -0.095, 22.157], [5.073, 5.156, 22.149], [10.207, 6.409, 20.082], [1.57, 1.167, 23.734], [3.326, -0.121, 24.098], [6.759, 4.305, 20.526], [3.306, 9.26, 20.532], [6.706, 8.187, 16.562], [7.134, 2.145, 17.836], [6.822, 3.752, 22.636], [8.568, 2.628, 22.342], [1.568, 6.418, 23.733], [10.404, 1.284, 20.203], [7.154, 1.142, 16.19], [8.569, 5.155, 22.153], [1.449, 5.349, 20.101], [5.548, 6.026, 16.024], [4.859, 9.376, 18.434], [1.567, -0.091, 22.153], [1.632, 9.207, 18.501], [6.828, 9.004, 22.631], [6.78, 8.163, 18.56], [1.625, 4.195, 18.43], [1.137, 2.614, 15.076], [6.348, 7.621, 14.893], [1.226, 5.812, 15.904], [5.013, 1.665, 18.225], [4.772, 3.721, 14.772], [9.103, 9.916, 15.94], [10.672, 2.929, 16.419], [3.374, 9.729, 16.044], [1.107, 9.57, 14.671], [5.154, 4.516, 16.451], [2.294, 5.684, 17.082], [1.575, 6.687, 18.534], [8.61, 9.202, 18.54], [2.246, 1.511, 15.473], [6.661, 3.71, 16.517], [7.785, 8.19, 14.243], [6.932, 2.524, 14.107], [4.914, 4.302, 18.342], [3.351, 7.069, 17.001], [9.744, 6.42, 14.458], [5.116, 8.598, 14.438]]}, "run_times": ["melt and quench of 2 cells with the learned potential PET-MAD, 64 runs (166 atoms): 2,913 to 5,235 s each on 4 vCPUs (AMD EPYC, Intel Xeon).", "r²SCAN relaxation, 128 runs (166 atoms): 122 to 1,188 s each on 16 vCPUs (AMD EPYC, Intel Xeon).", "HSE06 single point, 4 runs (166 atoms): 581 to 1,053 s each on 16 vCPUs (AMD EPYC)."]}